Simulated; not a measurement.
{"formula": "Ca3Pd2Ga4", "space_group": "C2/m", "property": "plasma frequency and Fermi velocity", "method": {"name": "r²SCAN", "program": "The DFT code and BoltzTraP2 26.3.1", "known_error": "In our tests on 28 metals, its plasma frequencies missed the measured ones by 13% in the median and were mostly too high, most of all in the magnets Fe and FeSn, at 1.7 and 2.6 times the measured."}, "notes": ["BoltzTraP2 interpolated the bands from 2341 irreducible k-points. The sums over the Fermi surface are at 300 K, without spin–orbit coupling. The plasma frequency is Drude's, unscreened. All electrons are taken to have one mean free path λ, which isn't calculated. Correlations that make electrons heavier are left out."], "structure": {"cell": {"a": 10.842, "b": 4.353, "c": 8.537, "beta": 105.87}, "sites": [["Ca", "2a", 0, 0, 0], ["Ca", "4i", 0.3785, 0, 0.3052], ["Pd", "4i", 0.3176, 0, 0.6531], ["Ga", "4i", 0.103, 0, 0.4231], ["Ga", "4i", 0.2723, 0, 0.9288]], "relaxed_in": "r²SCAN", "starting_structure": "a calculated one from the Alexandria database"}, "values": {"plasma_frequency_eV": 3.31, "rms_fermi_velocity_1e5_m_per_s": 4.38, "resistivity_times_mean_free_path_1e-16_ohm_m2": 20.9, "lowest_plasma_frequency_eV": 2.67, "highest_plasma_frequency_eV": 4.0, "resistivity_times_mean_free_path_along_best_axis_1e-16_ohm_m2": 15.1, "resistivity_times_mean_free_path_along_worst_axis_1e-16_ohm_m2": 29.0}, "ground_state": {"method": "r²SCAN", "program": "dft", "energy_above_hull_meV_per_atom": 36, "magnetic_order": "none"}, "notes_on_the_results": {"notes": ["The plasma frequency is 4.00 eV along b, 3.12 at 10° from [10−1] and 2.67 at 4° from [101], with a root mean square of 3.31. On their own k-mesh, these sums have 0.47 states per eV and atom at the Fermi level.", "The resistivity times λ is 15.1 × 10⁻¹⁶ Ω m² along b, 23.5 at 21° from c and 29.0 at 7° from [101], with a harmonic mean of 20.9."]}, "run_times": {"this_property": ["r²SCAN single point with band energies, 8 runs (9 atoms, 240 k-points): from 12 s (bands at 128 k-points) to 30 s (bands at 1,170 k-points) on 16 vCPUs (AMD EPYC), summing to 3.1 min.", "BoltzTraP2, band interpolation and Boltzmann transport, 4 runs (9 atoms, 6 bands): from 3 s (128 irreducible k-points) to 30 s (2,341 irreducible k-points) on 4 vCPUs (Intel Xeon), summing to 43 s.", "Together these used 52 vCPU-minutes."]}}